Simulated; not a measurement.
{"material": "amorphous Sb₁₉Si₁₈Te₆₃", "nominal_atomic_percent": {"Sb": 19.0, "Si": 18.0, "Te": 63.0}, "how_its_cells_were_made": "A learned potential (a NEP) cooled 6 melts of about 100 atoms (starting temperature 1200 K) at 0.7 K/ps, under 0.3 GPa, and another, PET-MAD, annealed them. VASP, in r²SCAN+rVV10 without spin, then relaxed each glass's atoms and volume at 0 K. The melts were cooled under a load, which was chosen to bring six trial glasses near their measured densities. So fast a quench leaves more disorder than a real glass has, and the composition may really crystallise or unmix.", "cell": "Number 5 of 6. One cell's values scatter about the glass's.", "atoms_in_the_cell": {"Sb": 18, "Si": 18, "Te": 62}, "structure": {"method": "A learned potential's quench, last relaxed in r²SCAN+rVV10 by our DFT code.", "cubic_cell_side_angstrom": 15.033, "positions_angstrom": {"Sb": [[7.53, 7.26, 1.46], [14.72, 6.57, 10.53], [2.48, 12.25, 1.71], [10.57, 0.56, 1.14], [7.53, 2.81, 4.48], [9.83, 1.02, 8.09], [1.8, 9.65, 8.19], [12.18, 4.04, 0.76], [5.56, 11.68, 13.86], [10.95, 6.95, 13.03], [9.97, 14.3, 5.67], [7.04, 11.36, 4.85], [4.21, 4.84, 14.61], [13.75, 8.28, 1.1], [10.68, 13.83, 9.67], [11.72, 10.02, 5.02], [8.5, 7.6, 4.2], [0.61, 7.8, 4.64]], "Si": [[7.24, 4.74, 7.84], [3.85, 0.52, 0.07], [2.32, 13.46, 9.38], [2.82, 8.85, 14.71], [6.03, 4.71, 11.38], [14.13, 14.82, 11.04], [12.88, 1.44, 12.17], [2.18, 13.63, 6.97], [3.91, 8.81, 1.78], [8.36, 4.76, 1.51], [5.39, 12.01, 8.1], [2.02, 0.72, 5.84], [9.75, 11.64, 12.17], [10.77, 10.06, 10.78], [1.86, 0.64, 3.44], [11.34, 13.09, 13.21], [0.72, 4.08, 5.12], [6.49, 2.69, 8.7]], "Te": [[6.01, 1.12, 13.9], [9.82, 4.12, 3.49], [13.56, 5.34, 4.91], [5.99, 6.29, 9.4], [3.92, 3.45, 11.95], [13.46, 1.66, 14.61], [9.76, 5.1, 7.97], [4.51, 13.17, 6.02], [11.55, 1.54, 5.4], [4.77, 6.47, 2.24], [2.03, 6.59, 13.87], [5.69, 10.65, 1.49], [7.87, 11.73, 7.61], [0.75, 6.57, 2.1], [7.52, 14.16, 0.1], [0.29, 13.94, 2.46], [7.13, 0.51, 7.65], [1.31, 3.05, 2.79], [4.23, 9.49, 12.74], [9.32, 10.37, 3.38], [2.69, 9.77, 3.8], [2.35, 5.88, 5.84], [1.15, 11.4, 10.26], [6.34, 5.23, 5.54], [8.06, 13.11, 11.07], [2.27, 7.26, 10.04], [13.36, 5.84, 13.94], [0.2, 2.21, 6.76], [6.42, 3.15, 1.9], [0.88, 10.48, 15.0], [1.56, 0.31, 10.92], [10.24, 8.46, 0.36], [13.72, 8.98, 7.76], [12.53, 3.45, 10.69], [11.61, 6.88, 2.41], [4.76, 13.46, 10.09], [13.51, 6.23, 7.88], [9.4, 7.81, 7.77], [2.05, 2.15, 14.68], [3.94, 2.74, 8.69], [3.04, 13.37, 14.07], [12.64, 9.11, 12.19], [13.76, 12.81, 12.53], [4.08, 2.19, 5.91], [13.31, 14.78, 8.71], [13.68, 10.4, 3.05], [4.23, 0.06, 2.6], [6.55, 6.11, 13.39], [4.67, 9.64, 8.39], [8.36, 10.07, 13.55], [0.72, 11.76, 6.22], [6.07, 8.74, 5.01], [8.34, 14.68, 2.78], [12.72, 1.2, 2.91], [12.31, 12.78, 5.4], [10.57, 0.35, 12.22], [11.28, 12.89, 0.67], [8.78, 8.5, 10.44], [0.26, 3.84, 10.83], [11.75, 11.06, 8.72], [7.68, 2.83, 10.94], [9.66, 4.1, 14.43]]}}, "density": {"method": "The volume that VASP's r²SCAN+rVV10 gave after the learned potential's quench.", "known_error": "It was about 4% under the measured density in 32 chalcogenide glasses and films.", "g_per_cm3": 5.18}, "thermal_conductivity": {"method": "Calculated by the harmonic theory of Allen and Feldman, in r²SCAN+rVV10 without spin, by our plane-wave PAW DFT code. That relaxed the cell's atoms again at its volume, to 0.003 eV/Å, and found its force constants by perturbation theory, at 300 eV and Γ. They were interpolated to 4×4×4 wavevectors. The long-ranged forces of the Born charges are left out in this cell, where the filled and empty levels at that k-point, which may be a defect's, lie within 0.5 eV, and the levels there are smeared by 0.05 eV. A mode's diffusivity sums its couplings to the others by the heat flux, and we gave that sum's delta function a Gaussian's standard deviation of 0.3 meV, which is four spacings of the lower half of the modes. The modes have Bose–Einstein statistics, and the structure is frozen at every temperature. Anharmonicity, the long free paths of sound waves, any electrons' heat and a film's interfaces are left out.", "known_error": "It usually reads low, and it failed its check on changes. For about 35 chalcogenide glasses and films at room temperature, it gave a median of about 0.75 of the measured value, and 0.6 to 1.15 for eight in ten. Most bulk selenides read about 0.7, as did Ge₂Sb₂Te₅, the best-measured film, while one laboratory's films and two Te-rich glasses mostly read high. It followed the changes among bulk Ge–Ga–Se glasses, but among like tellurides it did worse than assuming none. Other temperatures are unchecked, and many such glasses soften or crystallise below 600 K.", "at_300_k_w_per_m_k": 0.128, "along_x_y_and_z_at_300_k_w_per_m_k": [0.127, 0.141, 0.116], "by_temperature_w_per_m_k": {"100 K": 0.121, "150 K": 0.125, "200 K": 0.127, "250 K": 0.128, "300 K": 0.128, "400 K": 0.129, "500 K": 0.129, "600 K": 0.129}}, "run_times": ["r²SCAN+rVV10 relaxation, perturbation theory and Allen–Feldman sums in our DFT code (98 atoms): 892 s on 16 vCPUs (AMD EPYC)."]}